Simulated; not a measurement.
{"formula": "Ca2AuO2Cl", "space_group": "R-3m", "property": "Bader charges", "method": {"name": "r²SCAN, with Bader's analysis of the density", "program": "our DFT code", "known_error": "In our tests on over 100 crystals, our DFT code's and VASP's mean charges of an element differed by 0.01 e in the median, and by about 0.3 e at most, in perchlorates, where our DFT code's match a calculation with all the electrons."}, "notes": ["A Bader charge is not an oxidation state: in a salt it's usually smaller, and in an alloy it also counts how the atoms share the space.", "Our own script averages the atoms' charges, and gives any maximum of the density on a bond between two like atoms of a non-metal or metalloid to those atoms.", "The values leave out spin–orbit coupling.", "The remaining notes are on the crystal's structure and ground state.", "In our tests on compounds of Rh, Ir, Pd, Pt or Au with oxygen or a halogen, the gap in r²SCAN was typically 30 to 50% narrower than HSE06's, which may itself be too wide.", "With spin–orbit coupling a gap in r²SCAN is usually too narrow, so it needn't be nearer the real one than the gap without."], "structure": {"cell": {"a": 3.757, "c": 27.787}, "sites": [["Ca", "6c", 0, 0, 0.2404], ["Au", "3a", 0, 0, 0], ["O", "6c", 0, 0, 0.0725], ["Cl", "3b", 0, 0, 0.5]], "relaxed_in": "r²SCAN", "starting_structure": "a calculated one, made by putting other elements into a structure from the Materials Project or the Crystallography Open Database and relaxing it with the learned potential PET-OMat"}, "values": {"mean_charges_e": {"Ca": 1.58, "Au": 0.24, "O": -1.28, "Cl": -0.84}, "mean_basin_volumes_Å3": {"Ca": 12.7, "Au": 28.2, "O": 15.3, "Cl": 29.0}}, "ground_state": {"method": "r²SCAN", "program": "our DFT code", "energy_above_hull_meV_per_atom": 0, "magnetic_order": "none"}, "run_times": {"this_property": ["Our DFT code, r²SCAN single point with Bader charges (6 atoms, 432 k-points): 10 s on 4 vCPUs (Intel Xeon)."]}}